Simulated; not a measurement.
{"property": "migration barrier of a dopant or an impurity", "host": "ZrSiO4", "host_structure": "zircon-type", "guest": "B", "defect": "interstitial B", "charge": 3, "unpaired_electrons": 0, "choice_of_charge": "A rough first look in r²SCAN tried the charges +3, +1 and −1. This one was taken as the lowest of those over part of the gap. It needn't be the stable one at a given Fermi level.", "definition": "The highest point of the lowest path that was found on which the guest can travel without end in at least one direction, counted from the defect's lowest form (a form is a relaxed local minimum), at a fixed charge and spin. As for diffusion in equilibrium, the path needn't pass through that form, though a guest that starts there has to get out of it first. The guest may take a host atom's site while that atom stays beside it (within 3.3 Å for the lowest form, unless the path has a lower one, and about 4.7 Å on the way, or 0.3 Å more in the larger cell). It leaves out the energy to form the defect, and any trapping at others.", "method": "Plane-wave PAW DFT in our DFT code, on the host's r²SCAN lattice, with the supercell fixed and all atoms free. Forms were relaxed from many starts and joined by climbing-image elastic bands, in r²SCAN at 420 eV, in 96 sites with one mean-value k-point. The search then went on from its low forms and hops in 324 sites with the Γ point. In all it took 114 relaxations and 94 bands in r²SCAN. r²SCAN's barrier is from single points on the deciding structures, at 520 eV with one mean-value k-point. HSE06's adds to each of those the change from r²SCAN to HSE06 in the 96-site cell, where both relaxed the forms and the bands. HSE06 had no search of its own. The barrier has no spin polarisation. Single points at 420 eV, with the searches' k-points, then tested the lowest form and the highest saddle against r²SCAN's triplet and, if that lay under 2.5 eV above, against a start with opposite spins. Warnings about magnetism can come from those. A charged cell has a uniform background, and no correction, which would nearly cancel in a barrier. There is no zero-point, thermal, spin–orbit or added dispersion term.", "known_errors": "Against measured barriers of interstitials, r²SCAN missed 13 in covalent semiconductors, mostly silicon, by 0.11 eV on average (at worst 0.75 too low); 5 of H, Li and He in TiO₂, SnO₂ and In₂O₃ by 0.42 eV on average (at worst 1.15 too low); and 10 loosely measured ones, most in nitrides, by 0.43 eV on average (at worst 1.15 too low). HSE06 did about as well. None was of a halogen or in HfO₂, ZrO₂ or Al₂O₃, and a measured barrier can include trapping or be along a harder direction. The search can miss a lower form or path. A second one, with other random starts and twice the effort, moved 3 of 97 barriers by over 0.1 eV. VASP, on the same structures, came within 0.02 eV of 18 r²SCAN barriers of closed-shell defects in hosts with a gap, on average, and 0.11 at worst.", "migration_barrier_eV": {"r2SCAN": 0.53, "HSE06": 0.57}, "r2SCAN_barrier_is_for_travel": "along [0 0 1]", "directions": {"about": "These are r²SCAN's as relaxed, and those by extent count from form A. Directions and planes are in the conventional cell, and stand for their equivalents, which together may span more dimensions than one path does. All but the lowest had a lighter search, and so are upper bounds.", "r2SCAN_barriers_by_extent_of_travel_eV": {"along [0 0 1]": 0.53, "in all three dimensions": 2.54}}, "path": {"about": "Structures and energies here are r²SCAN's as relaxed, before the final single points, and energies count from form A. A letter stands for all of a form's copies by symmetry, and a hop may be taken either way. Up to five of the lowest forms are listed, with those on the path. Other atoms than those named may lie well off their sites.", "forms": {"A": {"r2SCAN_energy_eV": 0.0, "is": "B between the sites. Nearest to the guest are 4 O at 1.47 to 1.51 Å."}, "B": {"r2SCAN_energy_eV": 0.25, "is": "B between the sites. Nearest to the guest are 4 O at 1.45 to 1.52 Å."}, "C": {"r2SCAN_energy_eV": 0.3, "is": "B between the sites. Nearest to the guest are 4 O at 1.39 to 1.54 Å."}, "D": {"r2SCAN_energy_eV": 0.7, "is": "B 0.6 Å from a site of Si, with a displaced Si atom 2.5 Å from it. Nearest to the guest are 2 O at 1.33 Å and 1 O at 1.57 Å."}, "E": {"r2SCAN_energy_eV": 1.49, "is": "B between the sites. Nearest to the guest are 4 O at 1.48 to 1.51 Å."}}, "hops": [{"hop": 1, "between": ["B", "A"], "largest_moves": "B by 0.9 Å", "r2SCAN_energies_along_it_eV": [0.25, 0.37, 0.53, 0.38, 0.0], "is_the_highest": true}], "a_sequence_of_hops_that_repeats": [1, 1], "at_the_highest_saddle": "Nearest to the guest are 3 O at 1.39 to 1.41 Å."}, "r2SCAN_as_relaxed_by_sites_in_the_supercell_eV": {"96": 0.53, "324": 0.53, "96, for the larger cell's form and saddle": 0.53}, "structures": {"about": "The cells are the host's r²SCAN ones. The atoms are those within 4.5 Å of the guest, in Å from it, as r²SCAN relaxed them. The saddle needn't lie beside the lowest form.", "space_group": "I4_1/amd (141)", "conventional_cell_ang": [[6.624, 0.0, 0.0], [0.0, 6.624, 0.0], [0.0, 0.0, 5.988]], "supercell_ang": [[-9.935, 9.935, 8.982], [9.935, -9.935, 8.982], [9.935, 9.935, -8.982]], "lowest_form": ["B 0.00 0.00 0.00", "O -0.16 1.36 0.52", "O 1.36 -0.16 -0.52", "O -0.22 -1.17 0.92", "O -1.17 -0.22 -0.92", "Si -1.59 -1.59 0.00", "Si 1.75 -1.50 -1.53", "O 0.59 1.94 -1.89", "Si -1.50 1.75 1.53", "O 1.94 0.59 1.89", "Zr 1.99 1.99 0.00", "Zr -1.54 1.95 -1.61", "Zr 1.95 -1.54 1.61", "O 0.57 -1.57 -2.61", "O -1.57 0.57 2.61", "O -2.61 1.83 0.36", "O 1.83 -2.61 -0.36", "O -2.70 -1.51 1.10", "O -1.51 -2.70 -1.10", "O -1.47 0.62 -3.39", "O 0.62 -1.47 3.39", "Zr -1.49 -1.54 -3.11", "Zr -1.54 -1.49 3.11", "Si 1.81 1.86 -2.98", "Si 1.86 1.81 2.98", "O 3.04 1.83 -1.90", "O 1.83 3.04 1.90", "O 3.02 -1.37 -2.49", "O -1.37 3.02 2.49", "O -1.42 3.92 -1.04", "O 3.92 -1.42 1.05", "O 3.97 1.84 0.42", "O 1.84 3.97 -0.42", "O 1.78 0.62 -4.03", "O 0.62 1.78 4.03", "O -3.58 1.83 -1.94", "O 1.83 -3.58 1.94"], "highest_saddle": ["B 0.00 0.00 0.00", "O 0.56 1.17 0.50", "O 0.52 -1.29 0.11", "O -1.11 0.21 -0.85", "O -1.45 -0.47 1.47", "O 1.89 0.32 -1.52", "Si 1.97 1.54 -0.47", "Zr -1.68 -1.99 -0.45", "Zr -1.66 1.71 1.25", "Si 1.88 -1.68 1.15", "Si -1.41 1.57 -1.90", "O -0.27 -1.86 -2.28", "O 1.90 -0.49 2.22", "O -1.48 2.68 -0.73", "Zr 1.89 -1.80 -2.01", "O -0.21 1.59 -2.96", "O -0.28 1.59 2.99", "Si -1.48 -1.71 2.57", "O 2.97 -1.76 -0.02", "O 3.01 1.58 0.73", "O -1.48 -2.94 1.49", "O 1.82 2.78 -1.45", "Zr 1.90 1.58 2.72", "O -3.59 1.50 0.67", "O -2.71 -1.79 -2.32", "O 1.72 -2.95 2.11", "O -3.63 -1.75 0.03", "O -0.26 -1.71 3.64", "Si -1.47 -1.80 -3.39", "O -2.67 1.43 -2.87", "Zr 1.86 1.57 -3.45", "O -1.49 3.70 1.56", "O 1.82 -0.56 -3.84", "O -1.50 -3.94 -0.83", "O -2.73 1.61 3.07", "O 1.76 -3.81 -1.43"]}, "warnings_in_any_run_including_those_set_aside": {"cutoff_below_recommended": "The cutoff of 420 eV is below the recommended 500 eV.", "lost_moment": "An atom or the cell lost its initial magnetic moment.", "changed_spin": "The magnetic moment of an atom or the cell changed by 0.1 Bohr magnetons between two SCF runs.", "changed_orbitals": "An atom's p, d or f electrons moved to other orbitals or atoms between two SCF runs.", "neb_end_point": "The first end point is at least 0.255 eV higher than another geometry on the same side of the energy maximum, so the barrier from this end point is underestimated."}, "run_times": ["a first look at one charge, with several r²SCAN relaxations side by side, in our DFT code (97 atoms): 168 s on 16 vCPUs (AMD EPYC).", "a stretch of the search, which is many r²SCAN relaxations and elastic bands, in our DFT code, 2 runs (97 to 325 atoms): 1,899 to 4,672 s each on 16 vCPUs (AMD EPYC).", "r²SCAN single point, in our DFT code, 2 runs (97 atoms): 14 to 39 s each on 16 vCPUs (AMD EPYC).", "r²SCAN single point, at the higher cutoff and on the finer mesh, in our DFT code, 2 runs (325 atoms): 79 to 110 s each on 16 vCPUs (AMD EPYC).", "relaxations in r²SCAN and then in HSE06, in our DFT code (97 atoms): 71 s on 16 vCPUs (AMD EPYC).", "elastic bands in r²SCAN and then in HSE06, with their ends' relaxations, in our DFT code (97 atoms): 232 s on 16 vCPUs (AMD EPYC).", "HSE06 single point, in our DFT code (97 atoms): 48 s on 16 vCPUs (AMD EPYC).", "r²SCAN single points that test a closed shell against spin-polarised states, in our DFT code, 3 runs (97 to 325 atoms): 53 to 339 s each on 16 vCPUs (AMD EPYC)."]}